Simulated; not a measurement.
{"step": "cyclo[C(CHC)CCHCHCH]* → cyclo[CCCHCHCH]* + CHC*", "face": "Ni₂Al₃(10-11)", "about": "Part of a network of reactions for the thermal atomic layer deposition of Ni2Al3 on itself. The slab was cut from the crystal at rev-vdW-DF2's lattice (a = 4.023, c = 4.895 Å), and is 8.5 Å thick, with its lowest 56% of atoms held and Al outermost. In rev-vdW-DF2 it had the lowest surface energy of 27 endings of 9 low-index faces that aren't polar, each in its smallest cell, at chemical potentials midway between those of the film's equilibria with its two neighbouring solids. In rev-vdW-DF2's tests of this slab with Cl, CO and an adatom, a finer k-mesh than the energies' moved an energy of adsorption by up to 0.01 eV (0.9%), a wider cell (where the site was the same) by 0.01 eV (0.9%), and more held layers by 0.04 eV (2.9%), where the percentages are of those energies' mean size.", "method": "Plane-wave PAW DFT in our DFT code. rev-vdW-DF2 made the structures and vibrations, from starts that learned potentials proposed, and r²SCAN+rVV10, optB88-vdW and RPBE are single points on those structures. optB88-vdW is close kin to rev-vdW-DF2, so their agreement shows little, and RPBE has no dispersion, so it binds large fragments too weakly. A star marks what is adsorbed. Each fragment is alone in its cell on a clean face, where a film that grows is crowded and rough. Energies are electronic, with no zero-point energy unless they say so. The slab is Al60Ni30, with its lowest 50 atoms held, in a cell of 1.21 nm² by 27.5 Å, with a dipole correction. Its k-mesh is 2×2 shifted for structures and 3×3 for energies, which are extrapolated from a Gaussian smearing of 0.2 eV. Each energy had a search for lower electronic states. rev-vdW-DF2's also tested for a magnet, and the other methods have spin only where it found one. Wavenumbers are with the slab held still, so by the reduced mass the stretch of a bond to one of its atoms is too low, by up to about half where that atom is much the lighter. Reactants and products are each at their lowest found, and apart, from runs that aren't among those timed here. Atoms count as bonded within 1.22 times the sum of their covalent radii plus 0.1 Å, and hollows of different stacking aren't told apart.", "search": "The learned potential PET-MAD began 18 scans and 40 guesses with the bonds half made, and refined the lowest, which it also tried at 24 other places. Another learned potential climbed from 32 copies of the lowest tops. DFT tried 2 of the lowest paths, and a lower one may exist. Moves between sites and conformers are taken to be faster than the step. One calculator jumped between all these structures, which is the likely cause of any warning on its trajectory's energy.", "known_errors": ["Against 15 barriers of small molecules on Ru, Rh, Ir and NiAl, derived from measurements (three are those of functionals that match molecular beams, one of them RPBE), the mean absolute error was 0.41 eV (46% of the mean size) in rev-vdW-DF2, 0.50 (55%) in r²SCAN+rVV10, 0.35 (39%) in optB88-vdW and 0.16 (18%) in RPBE. On average rev-vdW-DF2 put the 7 from the gas 0.56 eV (77%) too low, the 5 splittings on the surface 0.29 eV (31%) too low and the 3 recombinations 0.28 eV (22%) too high. In rev-vdW-DF2, 29 differences between them of over 0.2 eV (0.87 on average) were 58% off, and 86% had the right sign. So rev-vdW-DF2 missed our pass mark (0.2 eV and 25%, with differences under 50% off and 85% right in sign). RPBE met it. Trends between faces are barely tested. No measured case had a halogen, a precursor or a large ligand, or was on Mo or a silicide.", "A random 162 steps were searched again on PET-MAD alone, about three times as hard and from another seed. In rev-vdW-DF2 its top was over 0.1 eV lower (about 14% of a typical barrier) in 24, and that much higher in 11. Only 10 of the lower ones were converged saddles that lead to the products, and those were at most 0.5 eV lower.", "As a test of the program alone, VASP made r²SCAN+rVV10 single points on the same structures for 1099 steps of smaller fragments without spin. Its barriers differed from our DFT code's by a mean 0.004 eV (0.6% of their mean size), and by at most 0.03."], "outcome": "The top is a saddle that was converged on DFT's forces, with a negative curvature along its mode. DFT relaxations from its two sides gave the structures before and after it. Those could stop at 0.05 eV/Å, so either may be a shelf and no true minimum.", "top_above_the_reactants_eV": {"rev-vdW-DF2": 1.63, "r²SCAN+rVV10": 1.61, "optB88-vdW": 1.65, "RPBE": 1.72, "range": "0.11 eV, 7% of their mean size (0.04 eV without RPBE)"}, "reaction_energy_eV": {"rev-vdW-DF2": 0.14, "r²SCAN+rVV10": 0.02, "optB88-vdW": 0.09, "RPBE": 0.16, "range": "0.14 eV, 137% of their mean size (0.12 eV without RPBE)", "signs": "too near zero to tell"}, "rates": {"about": "By transition-state theory, at kT/h over the highest in free energy of the top and the two sides, with no tunnelling, diffusion or count of equivalent paths. Where two fragments meet, a constant is per site, and is to be multiplied by both coverages. The adsorbate's atoms vibrate harmonically on a rigid slab, with imaginary modes and those under 50 cm⁻¹ raised to that, which understates the entropy of what is loosely bound.", "°C": [200, 300, 400], "forward": {"rev-vdW-DF2_zero_point_change_to_the_top_eV": -0.09, "rev-vdW-DF2_prefactor_over_the_top_at_300_°C_per_s": "4.3e+12", "log10_rate_constant_per_s": {"rev-vdW-DF2": [-3.8, -0.9, 1.2], "r²SCAN+rVV10": [-3.6, -0.7, 1.3], "optB88-vdW": [-4.0, -1.1, 1.0], "RPBE": [-4.8, -1.7, 0.5], "range": [1.2, 1.0, 0.8], "range_without_RPBE": [0.4, 0.4, 0.3]}}, "backward": {"rev-vdW-DF2_zero_point_change_to_the_top_eV": -0.03, "rev-vdW-DF2_prefactor_over_the_top_at_300_°C_per_s": "3.0e+12", "log10_rate_constant_per_s": {"rev-vdW-DF2": [-3.1, -0.3, 1.6], "r²SCAN+rVV10": [-4.3, -1.3, 0.7], "optB88-vdW": [-3.9, -1.0, 1.0], "RPBE": [-3.9, -1.0, 1.0], "range": [1.2, 1.0, 0.9], "range_without_RPBE": [1.2, 1.0, 0.9]}}}, "in_rev-vdW-DF2": {"apart": {"cyclo[C(CHC)CCHCHCH]*": "C to 4 Al; C to 1 Al (×2); C to 2 Al", "cyclo[CCCHCHCH]*": "C to 2 Al (×2); C to 1 Al", "CHC*": "C to 3 Al; C to 2 Al"}, "along_the_path": {"before": {"eV_against_the_top_on_the_structures_mesh": -0.75, "parting_C2–C4_Å": 1.43, "bonded": "C to 4 Al; C to 1 Al (×3); C to 2 Al"}, "top": {"eV_against_the_top_on_the_structures_mesh": 0.0, "parting_C2–C4_Å": 1.98, "bonded": "C to 4 Al; C to 2 Al (×2); C to 1 Al (×3)"}, "after": {"eV_against_the_top_on_the_structures_mesh": -1.34, "parting_C2–C4_Å": 3.15, "bonded": "C to 3 Al; C to 2 Al (×3); C to 1 Al (×2)"}}, "at_the_top": {"bonds_to_the_slab_Å": {"C1–Al(s)": [1.96, 2.03, 2.1, 2.29], "C2–Al(s)": [2.08, 2.26], "C4–Al(s)": [2.12, 2.35], "C5–Al(s)": [2.0], "C6–Al(s)": [2.44], "C10–Al(s)": [2.25]}, "own_bonds_Å": {"C1–C2": 1.46, "C4–C5": 1.47, "C5–C6": 1.45, "C6–C8": 1.41, "C4–C10": 1.46, "C8–C10": 1.41}, "bader_charge_e": -4.46, "bader_charges_e": {"C1": -1.97, "C2": -0.59, "C4": -0.65, "C5": -0.78, "C6": -0.27, "C8": -0.05, "C10": -0.33}, "work_function_eV": {"clean": 3.87, "with_it": 3.74}, "largest_move_of_a_slab_atom_Å": 0.42, "wavenumbers_cm-1": "351i 140 158 192 243 260 313 340 426 459 560 566 592 719 765 807 824 838 856 958 1009 1040 1056 1086 1095 1144 1272 1369 1377 2990 3068 3071 3119", "structure_Å": "C1 0.00 0.00 0.88; C2 -0.24 1.19 1.69; H3 -0.28 1.15 2.78; C4 -2.03 2.00 1.55; C5 -3.44 1.59 1.56; C6 -4.16 2.60 2.31; H7 -5.21 2.52 2.60; C8 -3.26 3.59 2.76; H9 -3.51 4.46 3.36; C10 -1.97 3.28 2.26; H11 -1.05 3.76 2.58; Al(s) 1.66 -0.76 -0.02; Al(s) -1.41 1.08 -0.24; Al(s) 1.06 1.93 0.24; Al(s) -0.93 -1.55 0.10; Al(s) -2.10 3.84 0.09; Al(s) -4.19 0.42 0.12; Al(s) -4.93 3.17 0.06"}}, "run_times": ["a search for a fragment's poses with the learned potential PET-MAD (101 atoms): 930 s on 16 vCPUs (Intel Xeon).", "a search for a step's saddles with the learned potential PET-MAD (101 atoms): 796 s on 16 vCPUs (Intel Xeon).", "rev-vdW-DF2 search for a saddle and its ends in our DFT code, with the learned potential PET-MAD choosing the steps (101 atoms): 777 s on 16 vCPUs (Intel Xeon).", "rev-vdW-DF2 relaxation of a slab in our DFT code (90 atoms): 31 s on 16 vCPUs (AMD EPYC).", "rev-vdW-DF2 single point on a slab in our DFT code, with a search for lower electronic states, 3 runs (90 to 101 atoms): 22 to 1,001 s each on 16 vCPUs (AMD EPYC, Intel Xeon).", "r²SCAN+rVV10 single point on a slab in our DFT code, with a search for lower electronic states, 2 runs (90 to 101 atoms): 209 to 388 s each on 16 vCPUs (Intel Xeon).", "optB88-vdW single point on a slab in our DFT code, with a search for lower electronic states, 2 runs (90 to 101 atoms): 40 to 123 s each on 16 vCPUs (AMD EPYC, Intel Xeon).", "RPBE single point on a slab in our DFT code, with a search for lower electronic states, 2 runs (90 to 101 atoms): 72 to 205 s each on 16 vCPUs (Intel Xeon).", "searches for saddles and their ends with a learned potential, and not DFT (101 atoms): 20 s on one shared H100.", "rev-vdW-DF2 force constants of an adsorbate by finite differences in our DFT code, 2 runs (101 atoms): 665 to 1,177 s each on 16 vCPUs (AMD EPYC, Intel Xeon)."]}